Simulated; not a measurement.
{"formula": "SnGe3Cl8", "space_group": "P1", "property": "electric field gradients and quadrupole couplings", "method": {"name": "r²SCAN+rVV10", "program": "dft", "known_error": "In our tests on 74 crystals, 83 quadrupole couplings of various elements lay typically 10% from the measured ones, and within 25% four times in five, though small ones can be far off."}, "notes": ["The gradients are for atoms at rest. Vzz is the tensor's principal value of largest size. A coupling is the size of eQVzz/h, for the isotope's tabulated quadrupole moment Q (Stone, IAEA, INDC(NDS)-0833, 2021). A site's number counts its element's sites in the structure's order.", "Spin–orbit coupling is left out, which can move the gradients at and beside Sn. In our tests it moved some heavy elements' by next to nothing, and Bi's in Bi₂Se₃ by over half.", "The remaining notes are on the crystal's structure and ground state.", "The gap of a halide in r²SCAN+rVV10 is typically 25 to 35% too narrow, by our tests."], "caution": "Some of these results are doubtful; see the notes after them.", "values": {"sites": {"Sn": {"Vzz_1e21_V_per_m2": -17.2, "asymmetry": 0.29}, "Ge1": {"Vzz_1e21_V_per_m2": -10.2, "asymmetry": 0.45, "isotope": "73Ge", "quadrupole_coupling_size_MHz": 48.4, "highest_NQR_line_MHz": 7.94}, "Ge2": {"Vzz_1e21_V_per_m2": -12.0, "asymmetry": 0.43, "isotope": "73Ge", "quadrupole_coupling_size_MHz": 56.9, "highest_NQR_line_MHz": 9.34}, "Ge3": {"Vzz_1e21_V_per_m2": -12.1, "asymmetry": 0.39, "isotope": "73Ge", "quadrupole_coupling_size_MHz": 57.3, "highest_NQR_line_MHz": 9.44}, "Cl1": {"Vzz_1e21_V_per_m2": 16.3, "asymmetry": 0.09, "Vzz_axis": "towards a neighbouring Ge", "isotope": "35Cl", "quadrupole_coupling_size_MHz": 32.2, "highest_NQR_line_MHz": 16.1}, "Cl2": {"Vzz_1e21_V_per_m2": 16.0, "asymmetry": 0.12, "Vzz_axis": "towards a neighbouring Ge", "isotope": "35Cl", "quadrupole_coupling_size_MHz": 31.7, "highest_NQR_line_MHz": 15.9}, "Cl3": {"Vzz_1e21_V_per_m2": -12.1, "asymmetry": 0.82, "Vzz_axis": "at 89° to its shortest bond (to Ge)", "isotope": "35Cl", "quadrupole_coupling_size_MHz": 23.8, "highest_NQR_line_MHz": 13.2}, "Cl4": {"Vzz_1e21_V_per_m2": 16.0, "asymmetry": 0.04, "Vzz_axis": "towards a neighbouring Ge", "isotope": "35Cl", "quadrupole_coupling_size_MHz": 31.6, "highest_NQR_line_MHz": 15.8}, "Cl5": {"Vzz_1e21_V_per_m2": -13.2, "asymmetry": 0.49, "Vzz_axis": "at 89° to its shortest bond (to Ge)", "isotope": "35Cl", "quadrupole_coupling_size_MHz": 26.0, "highest_NQR_line_MHz": 13.5}, "Cl6": {"Vzz_1e21_V_per_m2": 12.6, "asymmetry": 0.18, "Vzz_axis": "towards a neighbouring Sn", "isotope": "35Cl", "quadrupole_coupling_size_MHz": 24.8, "highest_NQR_line_MHz": 12.5}, "Cl7": {"Vzz_1e21_V_per_m2": 12.6, "asymmetry": 0.72, "Vzz_axis": "at 14° to its shortest bond (to Ge)", "isotope": "35Cl", "quadrupole_coupling_size_MHz": 25.0, "highest_NQR_line_MHz": 13.5}, "Cl8": {"Vzz_1e21_V_per_m2": -12.2, "asymmetry": 0.77, "Vzz_axis": "at 88° to its shortest bond (to Ge)", "isotope": "35Cl", "quadrupole_coupling_size_MHz": 24.0, "highest_NQR_line_MHz": 13.1}}}, "structure": {"cell": {"a": 5.571, "b": 8.42, "c": 10.413, "alpha": 116, "beta": 109.23, "gamma": 99.52}, "sites": [["Sn", "1a", 0, 0, 0], ["Ge", "1a", 0.0113, 0.1222, 0.5486], ["Ge", "1a", 0.3403, 0.6025, 0.9671], ["Ge", "1a", 0.3751, 0.775, 0.531], ["Cl", "1a", -0.0598, 0.0802, 0.3041], ["Cl", "1a", 0.1943, 0.3067, 0.9242], ["Cl", "1a", 0.1855, 0.4614, 0.6729], ["Cl", "1a", 0.4548, 0.711, 0.3154], ["Cl", "1a", 0.4792, 0.1139, 0.6247], ["Cl", "1a", 0.5066, 0.9533, 0.9146], ["Cl", "1a", 0.8328, 0.8158, 0.6785], ["Cl", "1a", 0.9126, 0.6471, -0.0556]], "relaxed_in": "r²SCAN+rVV10", "starting_structure": "a calculated one from the Alexandria database"}, "ground_state": {"method": "r²SCAN+rVV10", "program": "dft", "energy_above_hull_meV_per_atom": 80, "magnetic_order": "none"}, "notes_on_the_results": {"notes": ["By Löwdin's projections, Cl1's p orbital along the axis of Vzz holds 1.58 electrons, and the two across it 1.92 each on average; Cl2's p orbital along the axis of Vzz holds 1.58 electrons, and the two across it 1.90 each on average; Cl4's p orbital along the axis of Vzz holds 1.59 electrons, and the two across it 1.91 each on average. These counts move charge from anions to cations, so they compare only between sites with like neighbours, and to about 0.03 electron. In our tests such counts followed large changes of a gradient, but not always those of about 10%.", "Where the asymmetry is near 1, Vzz's sign and axis say little.", "The remaining notes are on the crystal's structure and ground state.", "The crystal's relaxation moved far from the starting structure."]}, "run_times": {"this_property": ["r²SCAN+rVV10 single point with electric field gradients (12 atoms, 112 k-points): 33 s on 16 vCPUs (Intel Xeon).", "r²SCAN+rVV10 single point (12 atoms, 112 k-points): 28 s on 16 vCPUs (Intel Xeon).", "Together these used 16 vCPU-minutes."]}}